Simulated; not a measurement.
{"subject": "Diffusion of one Nb adatom at a B step (with a triangular microfacet) of Rh(111)", "series": ["Adatoms at a B step (with a triangular microfacet) of Rh(111), in which the adatom changes", "Nb adatoms at a B step (with a triangular microfacet) of metals' close-packed faces, in which the substrate's metal changes"], "substrate": "The cell has Rh₉₆ and one adatom, in 10.69 × 12.54 Å at 90°, and is 24.7 Å high. It was cut from the fcc crystal (a = 3.780 Å in PBEsol), with close-packed rows along x, and its lowest 48 atoms are held. The slab is the vicinal (3 3 2) face, whose straight steps have no kinks and lie only five or six rows apart. The clean slab was relaxed in each semilocal method, also from one random shake, which found nothing lower by over 0.02 eV. No other reconstruction was tried, whatever the real face does.", "method": {"PBEsol": "Plane-wave PAW in the DFT code, with a cutoff of 420 eV (the middle of a smooth one), 3 × 3 k-points centred on Γ, Gaussian smearing of 0.15 eV extrapolated to zero, and a dipole correction. Sites and saddles were run without spin, unless a test of each found a lower magnetic state. Each site and saddle is converged to 0.03 eV/Å on DFT's own forces, and each saddle's DFT curvature along its path is negative or nearly zero, unless a doubt says otherwise. Forces had an SCF tolerance of 1e-6 eV an atom, which is looser than the default. Each energy had the default, and the program's search for lower electronic states. In a magnetic slab that search keeps the order of the slab's moments.", "r²SCAN+rVV10": "Converged in the same way at its own lattice constant (+0.2%), with a cutoff of 450 eV. Its points began at PBEsol's, and it had no search of its own for other sites or paths.", "RPBE": "Converged in the same way at its own lattice constant (+1.9%), with a cutoff of 420 eV. Its points began at PBEsol's, and it had no search of its own for other sites or paths.", "search": "The learned potential PET-MAD-S v1.6.0, corrected to this case's 33 PBEsol points, proposed the structures. From 19 unlike places it found 7 sites and traced 6 paths between sites, and 2 exchanges with one surface atom, of which DFT followed the lowest if it came within about 0.6 eV of the hops. Every energy here is DFT's, but which sites a saddle joins, and the stability of each point in other directions, rest on that corrected potential.", "left_out": "The energies have no zero-point or thermal part, and no spin–orbit coupling. The cell is neutral, and the surface has no defects but those named."}, "known_errors": ["Against 5 measured barriers along steps, r²SCAN+rVV10's median error is 35% (0.27 eV), and against 10 measured Ehrlich–Schwoebel barriers it is 0.15 eV (120% of their mean size), with 0.68 eV the worst. PBEsol's are 39% and 136%, and RPBE's 30% and 98%. Always guessing the median measured value would err by 18% and 0.05 eV (44%), so both miss our marks. It was noticed afterwards that one measured descent probably counts from a trap at the step's brink. Counted so, r²SCAN+rVV10's median error falls to 0.10 eV (85%), which still misses. Real steps have kinks, at which descent can be easier. On flat faces, mostly of metals, r²SCAN+rVV10's barriers have a median error of 26% against 87 measurements, which misses our mark of 20%.", "Against 26 measured adsorption energies of metal atoms, nearly all on metals, r²SCAN+rVV10's median error is 26% (0.53 eV; always guessing the measured median gives 15%), and it binds too strongly in 21. That misses our mark of 10%.", "A harder search from other starts, begun on another potential, was made for 7 random cases of this sort (1 slower one had not ended, and may do worse). It changed none of 27 barriers by over 0.03 eV, and 1 more had a value in only one of the searches. Rearranged structures are only met by chance, and it met one over 0.1 eV below the usual search's lowest in none of those cases.", "In 4 random cases at steps, one more layer with a finer k-mesh and more vacuum changed barriers by a mean of 0.02 eV (4% of their mean size) and at most 0.05 eV, and adsorption energies by a mean of 0.01 eV (1% or less of their mean size) and at most 0.01 eV. It changed one case's Ehrlich–Schwoebel barriers by more, from +0.09 to -0.06 eV by a hop, and from -0.07 to -0.16 by exchange. Wider terraces weren't tried. "], "meanings": "An adsorption energy is from the clean slab and the free atom, and is negative where the atom binds. The terrace's hop runs along the step, between the first and second rows behind the edge's own. A barrier for descending counts from the lowest site at the brink, or from the terrace's if the brink has none. An Ehrlich–Schwoebel barrier is the descent's saddle less that of the terrace's hop. In an exchange the adatom takes the place of an atom of the edge, and pushes it out to the step's foot. Exchange on the terrace and along the foot isn't covered, though on some (100) faces it is the terrace's easier move.", "doubts": ["Some of these results are doubtful; see the notes after them."], "energies_eV": {"barrier for hopping on the terrace": {"PBEsol": 0.388, "r²SCAN+rVV10": 0.4, "RPBE": 0.358}, "barrier for hopping along the step's foot": {"PBEsol": 0.434, "r²SCAN+rVV10": 0.424, "RPBE": 0.352}, "barrier for descending by a hop": {"PBEsol": 0.625, "r²SCAN+rVV10": 0.645, "RPBE": 0.625}, "Ehrlich–Schwoebel barrier, by a hop": {"PBEsol": 0.882, "r²SCAN+rVV10": 0.911, "RPBE": 0.824}, "barrier for descending by exchange": {"PBEsol": 0.028, "r²SCAN+rVV10": 0.023, "RPBE": 0.027}, "Ehrlich–Schwoebel barrier, by exchange": {"PBEsol": 0.285, "r²SCAN+rVV10": 0.289, "RPBE": 0.226}, "energy at the step's foot, from the terrace": {"PBEsol": -0.89, "r²SCAN+rVV10": -0.864, "RPBE": -0.707}, "adsorption energy at the step's foot": {"PBEsol": -8.537, "r²SCAN+rVV10": -7.724, "RPBE": -7.074}, "adsorption energy in the rearranged structure": {"PBEsol": -8.637}}, "agreement_between_methods": ["The barrier for hopping along the step's foot spans 0.082 eV among these 3 methods, or 20% of their mean size.", "The adsorption energy at the step's foot spans 1.463 eV among these 3 methods, or 19% of their mean size.", "Of descent by a hop and descent by exchange, descent by exchange is lower in PBEsol, r²SCAN+rVV10 and RPBE.", "They agree on the sign of each energy that more than one of them gives."], "rates_per_second": {"about": "At 25, 100, 250 and 400 °C, for crossing one copy of that saddle from the site that its barrier counts from, by transition-state theory with no tunnelling or recrossing. Every method takes PBEsol's prefactors, which treat the adatom alone, on a held slab, as a quantum harmonic oscillator. The prefactors haven't been checked against measurements, and an error of 0.1 eV in a barrier changes a rate 49-fold at 25 °C and 5.6-fold at 400 °C.", "hopping on the terrace": {"prefactor": "2.8e12, 2.8e12, 2.8e12, 2.8e12 (from vibrations of 3.6, 3.6 and 7.7 THz at the site, and 4.7 and 7.6 THz across the saddle)", "PBEsol": "7.8e5, 1.6e7, 5.2e8, 3.5e9", "r²SCAN+rVV10": "4.9e5, 1.1e7, 4.0e8, 2.9e9", "RPBE": "2.5e6, 4.1e7, 1.0e9, 5.9e9", "fastest_over_slowest": "5.1, 3.7, 2.5, 2.1"}, "hopping along the step's foot": {"prefactor": "1.4e12, 1.4e12, 1.4e12, 1.4e12 (from vibrations of 2.2, 3.5 and 6.4 THz at the site, and 5.9 and 6.0 THz across the saddle)", "PBEsol": "6.6e4, 2.0e6, 9.5e7, 8.1e8", "r²SCAN+rVV10": "9.7e4, 2.7e6, 1.2e8, 9.6e8", "RPBE": "1.6e6, 2.5e7, 5.8e8, 3.3e9", "fastest_over_slowest": "24, 13, 6.2, 4.1"}, "descending by a hop": {"prefactor": "1.9e12, 1.9e12, 1.9e12, 1.9e12 (from vibrations of 3.2, 3.4 and 7.3 THz at the site, and 5.4 and 7.5 THz across the saddle)", "PBEsol": "5.2e1, 6.9e3, 1.8e6, 4.0e7", "r²SCAN+rVV10": "2.4e1, 3.7e3, 1.2e6, 2.8e7", "RPBE": "5.2e1, 6.9e3, 1.8e6, 4.0e7", "fastest_over_slowest": "2.2, 1.9, 1.6, 1.4"}, "descending by exchange": {"prefactor": "2.8e12, 2.8e12, 2.8e12, 2.8e12 (assumed to be that for hopping on the terrace, so these rates may be tenfold off or more)", "note": "The barrier is under 3 kT from 25 °C in PBEsol, r²SCAN+rVV10 and RPBE. The motion is then no longer by separate hops, and the rate is only a scale.", "PBEsol": "9.5e11, 1.2e12, 1.5e12, 1.7e12", "r²SCAN+rVV10": "1.2e12, 1.4e12, 1.7e12, 1.9e12", "RPBE": "9.9e11, 1.2e12, 1.5e12, 1.8e12", "fastest_over_slowest": "1.2, 1.2, 1.1, 1.1"}}, "sites_and_saddles_in_PBEsol": {"terrace site": {"nearest_neighbours_A": "3 Rh at 2.32", "distance_beyond_the_edge's_row_A": -3.77, "height_over_the_edge's_row_A": 1.79, "most_displaced_atom_of_the_slab": "Rh, by 0.14 Å", "adatom's_Bader_charge_e": 1.01, "adatom's_Hirshfeld_moment_muB": 0.0, "change_in_the_work_function_eV": -0.7, "atoms_around_the_adatom_A": "Nb 0.00 0.00 0.00; Rh 0.00 1.89 -1.35; Rh 1.42 -0.51 -1.76; Rh -1.43 -0.51 -1.76; Rh 0.00 -2.75 -2.22; Rh 2.69 1.82 -1.43; Rh -2.69 1.82 -1.43; Rh 0.00 0.68 -3.82"}, "saddle on the terrace": {"energy_over_the_terrace_site_eV": 0.388, "nearest_neighbours_A": "1 Rh at 2.25, 1 Rh at 2.26, 1 Rh at 2.68", "distance_beyond_the_edge's_row_A": -3.31, "height_over_the_edge's_row_A": 1.78, "most_displaced_atom_of_the_slab": "Rh, by 0.18 Å", "adatom's_Bader_charge_e": 1.01, "adatom's_Hirshfeld_moment_muB": 0.0, "change_in_the_work_function_eV": -0.7, "adatom's_rough_share_of_the_motion_along_the_path": 0.91, "atoms_around_the_adatom_A": "Nb 0.00 0.00 0.00; Rh 0.84 1.50 -1.45; Rh -0.67 -1.03 -1.89; Rh -1.88 1.32 -1.37; Rh 2.09 -0.90 -1.82; Rh -0.58 3.64 -1.16; Rh -3.29 -0.91 -1.90; Rh 0.76 0.23 -3.88; Rh 0.76 -3.21 -2.30; Rh 3.47 1.38 -1.52"}, "site at the brink": {"energy_over_the_terrace_site_eV": 0.645, "nearest_neighbours_A": "3 Rh at 2.31", "distance_beyond_the_edge's_row_A": -0.65, "height_over_the_edge's_row_A": 1.75, "most_displaced_atom_of_the_slab": "Rh, by 0.16 Å", "adatom's_Bader_charge_e": 0.97, "adatom's_Hirshfeld_moment_muB": 0.0, "change_in_the_work_function_eV": -0.67, "atoms_around_the_adatom_A": "Nb 0.00 0.00 0.00; Rh -1.44 1.01 -1.50; Rh 1.44 1.01 -1.50; Rh 0.00 -1.38 -1.86; Rh -2.68 -1.28 -1.93; Rh 2.69 -1.28 -1.93; Rh 0.00 2.20 -3.49; Rh -1.33 -0.10 -3.94; Rh 1.33 -0.10 -3.94"}, "saddle of the descent by a hop": {"energy_over_the_terrace_site_eV": 1.27, "nearest_neighbours_A": "2 Rh at 2.20", "distance_beyond_the_edge's_row_A": 0.83, "height_over_the_edge's_row_A": 1.46, "most_displaced_atom_of_the_slab": "Rh, by 0.15 Å", "adatom's_Bader_charge_e": 0.89, "adatom's_Hirshfeld_moment_muB": 0.0, "change_in_the_work_function_eV": -0.76, "adatom's_rough_share_of_the_motion_along_the_path": 0.97, "atoms_around_the_adatom_A": "Nb 0.00 0.00 0.00; Rh -1.48 -0.54 -1.54; Rh 1.48 -0.54 -1.54; Rh 0.00 -2.75 -1.88; Rh 0.00 0.70 -3.43; Rh -2.70 -2.81 -1.92; Rh 2.70 -2.81 -1.92; Rh -4.05 -0.56 -1.58; Rh 4.05 -0.56 -1.58"}, "saddle of the descent by exchange": {"energy_over_the_terrace_site_eV": 0.673, "nearest_neighbours_A": "1 Rh at 2.25, 1 Rh at 2.28, 1 Rh at 2.43", "distance_beyond_the_edge's_row_A": -0.76, "height_over_the_edge's_row_A": 1.68, "most_displaced_atom_of_the_slab": "Rh, by 0.31 Å", "adatom's_Bader_charge_e": 0.98, "adatom's_Hirshfeld_moment_muB": 0.0, "change_in_the_work_function_eV": -0.65, "adatom's_rough_share_of_the_motion_along_the_path": 0.63, "atoms_around_the_adatom_A": "Nb 0.00 0.00 0.00; Rh -1.18 1.30 -1.41; Rh 0.35 -1.31 -1.83; Rh 1.68 1.05 -1.41; Rh -2.36 -1.15 -1.82; Rh 3.00 -1.19 -1.85; Rh -1.02 0.00 -3.81; Rh 0.30 2.30 -3.40; Rh 1.63 0.00 -3.85; Rh -3.76 1.07 -1.52"}, "site at the step's foot": {"energy_over_the_terrace_site_eV": -0.89, "nearest_neighbours_A": "1 Rh at 2.45, 2 Rh at 2.48, 2 Rh at 2.58", "distance_beyond_the_edge's_row_A": 2.31, "height_over_the_edge's_row_A": -0.12, "most_displaced_atom_of_the_slab": "Rh, by 0.14 Å", "adatom's_Bader_charge_e": 1.12, "adatom's_Hirshfeld_moment_muB": 0.0, "change_in_the_work_function_eV": -0.3, "atoms_around_the_adatom_A": "Nb 0.00 0.00 0.00; Rh 0.00 -1.06 -2.21; Rh -1.36 1.22 -1.68; Rh 1.36 1.22 -1.68; Rh -1.34 -2.19 -0.23; Rh 1.34 -2.19 -0.23; Rh -2.69 -1.03 -2.14; Rh 2.69 -1.03 -2.14; Rh 0.00 3.51 -1.38"}, "saddle along the step's foot": {"energy_over_the_terrace_site_eV": -0.457, "nearest_neighbours_A": "1 Rh at 2.30, 1 Rh at 2.32, 1 Rh at 2.52, 1 Rh at 2.53", "distance_beyond_the_edge's_row_A": 2.07, "height_over_the_edge's_row_A": -0.23, "most_displaced_atom_of_the_slab": "Rh, by 0.30 Å", "adatom's_Bader_charge_e": 1.11, "adatom's_Hirshfeld_moment_muB": 0.0, "change_in_the_work_function_eV": -0.29, "adatom's_rough_share_of_the_motion_along_the_path": 0.85, "atoms_around_the_adatom_A": "Nb 0.00 0.00 0.00; Rh 0.00 -2.30 0.06; Rh 0.00 1.59 -1.68; Rh -1.36 -0.83 -1.96; Rh 1.36 -0.83 -1.96; Rh -2.68 -2.09 -0.09; Rh 2.68 -2.09 -0.09; Rh -2.67 1.46 -1.64; Rh 2.68 1.46 -1.64; Rh 0.00 -3.16 -2.46; Rh 0.00 0.28 -4.07; Rh -1.36 3.74 -1.26; Rh 1.36 3.74 -1.26"}, "rearranged structure": {"energy_over_the_terrace_site_eV": -0.991, "nearest_neighbours_A": "1 Rh at 2.45, 1 Rh at 2.55, 2 Rh at 2.62, 1 Rh at 2.67, 1 Rh at 2.72, 1 Rh at 2.74, 1 Rh at 2.75", "distance_beyond_the_edge's_row_A": 0.17, "height_over_the_edge's_row_A": 0.02, "most_displaced_atom_of_the_slab": "Rh, by 2.58 Å, with its neighbours 1 Nb at 2.45, 1 Rh at 2.55, 1 Rh at 2.62, 1 Rh at 2.65 Å", "adatom's_Bader_charge_e": 1.24, "adatom's_Hirshfeld_moment_muB": 0.0, "change_in_the_work_function_eV": -0.17, "atoms_around_the_adatom_A": "Nb 0.00 0.00 0.00; Rh 1.26 2.06 0.39; Rh -1.33 1.09 -1.89; Rh 0.01 -1.20 -2.32; Rh 1.36 1.07 -1.96; Rh -2.67 -0.15 -0.04; Rh 1.36 -2.33 -0.37; Rh 2.74 -0.11 -0.03; Rh -1.33 -2.38 -0.38; Rh 0.02 3.35 -1.52; Rh -2.65 -1.21 -2.36; Rh 2.69 -1.22 -2.37"}}, "clean_surface": {"work_function_eV": {"PBEsol": 5.09, "r²SCAN+rVV10": 5.02, "RPBE": 4.78}, "largest_Hirshfeld_moment_of_an_atom_muB": {"PBEsol": 0.0, "r²SCAN+rVV10": 0.73, "RPBE": 0.0}}, "free_atom": {"moment_muB": {"PBEsol": 5.0, "r²SCAN+rVV10": 5.0, "RPBE": 5.0}, "has_fractional_occupations_in": ["PBEsol"]}, "notes_on_the_results": {"doubts": ["The search met a structure in which the atom has gone beneath the surface, or displaced or reacted with its atoms, and which is 0.10 eV lower in PBEsol. So any barriers are those of a metastable adatom. In PBEsol that structure is the exchange's end.", "The clean slab is magnetic in r²SCAN+rVV10 (up to 0.73 μB on an atom), but not in PBEsol and RPBE. That magnetism may be an error of the functional, which its values then carry."]}, "run_times": ["r²SCAN+rVV10 relaxation of a bulk metal in the DFT code (1 atoms): 9 s on 8 vCPUs (AMD EPYC).", "r²SCAN+rVV10 relaxation of a clean slab (96 atoms): 7,066 s on 16 vCPUs (AMD EPYC).", "PBEsol relaxation of a bulk metal in the DFT code (1 atoms): 8 s on 8 vCPUs (AMD EPYC).", "PBEsol relaxation of a clean slab, 2 runs (96 atoms): 196 to 647 s each on 16 vCPUs (AMD EPYC).", "search for sites and paths on the learned potential PET-MAD-S v1.6.0 (97 atoms): 333 s on 8 vCPUs (Intel Xeon).", "PBEsol single points that steer the search in the DFT code, 6 runs (97 atoms): 18 to 23 s each on one H100.", "search for sites and paths on the learned potential PET-MAD-S v1.6.0, corrected to the DFT points so far, 3 runs (97 atoms): 333 to 826 s each on 8 vCPUs (AMD EPYC, Intel Xeon).", "PBEsol points that settle a minimum, and its search for lower states, in the DFT code, 4 runs (97 atoms): 40 to 57 s each on one H100.", "PBEsol points that settle a saddle, and its search for lower states, in the DFT code, 4 runs (97 atoms): 43 to 55 s each on one H100.", "PBEsol single point of a clean slab, with the search for lower states, in the DFT code (96 atoms): 812 s on 16 vCPUs (AMD EPYC).", "PBEsol states of a free atom in the DFT code (1 atoms): 28 s on 8 vCPUs (AMD EPYC).", "PBEsol single points for the adatom's vibrations in the DFT code, 6 runs (97 atoms): 24 to 31 s each on one H100.", "r²SCAN+rVV10 single point of a clean slab, with the search for lower states, in the DFT code (96 atoms): 1,578 s on 16 vCPUs (AMD EPYC).", "r²SCAN+rVV10 states of a free atom in the DFT code (1 atoms): 89 s on 8 vCPUs (AMD EPYC).", "r²SCAN+rVV10 points that settle a minimum, and its search for lower states, in the DFT code, 3 runs (97 atoms): 73 to 87 s each on one H100.", "r²SCAN+rVV10 points that settle a saddle, and its search for lower states, in the DFT code, 4 runs (97 atoms): 105 to 145 s each on one H100.", "RPBE relaxation of a bulk metal in the DFT code (1 atoms): 8 s on 8 vCPUs (AMD EPYC).", "RPBE relaxation of a clean slab, 2 runs (96 atoms): 241 to 549 s each on 16 vCPUs (AMD EPYC).", "RPBE single point of a clean slab, with the search for lower states, in the DFT code (96 atoms): 771 s on 16 vCPUs (AMD EPYC).", "RPBE states of a free atom in the DFT code (1 atoms): 17 s on 8 vCPUs (AMD EPYC).", "RPBE points that settle a minimum, and its search for lower states, in the DFT code, 3 runs (97 atoms): 40 to 50 s each on one H100.", "RPBE points that settle a saddle, and its search for lower states, in the DFT code, 4 runs (97 atoms): 46 to 66 s each on one H100."]}